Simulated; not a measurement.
{"formula": "GeTe", "space_group": "R3m", "property": "point defect", "of": {"defect": "interstitial Cu"}, "method": {"name": "r²SCAN+rVV10 supercell at one k-point, searched from several starting structures in PBEsol, corrected for its size, and set against HSE06's band edges, with the energies of the states that are stable or nearly so from a larger supercell of 100 atoms", "program": "VASP 6.6.1, with our DFT code for the band edges and the permittivity, and pydefect 0.10.1 for the correction", "known_error": "Twenty-nine levels of Ti to Cu, nearly all in tetrahedral semiconductors, were 0.2 eV from measured ones on average, but both in gaps of over 3.5 eV were 0.8 too high; formation energies were 0.5 eV off for Schottky and Frenkel pairs, nearly all in halides, and a like calculation of neutral oxygen vacancies was 0.8 eV off; those tests had no larger supercell. This method failed a later check on impurities in Ge, which was that check's only host with a gap under 1 eV. It missed 7 of 21 measured levels, and we allowed at most a fifth. With each missed one put at a band edge, it was off by 24% of the gap on average, and a guess of mid-gap by 23%. That leaves out 9 more, which it hadn't settled or hadn't been run for."}, "notes": ["Charges from +3 to −1 were calculated, in a supercell of 50 atoms whose images lie 10.8 Å apart. There, at one mean-value k-point, away from Γ, VASP relaxed ten defect structures with PBEsol, and then, with r²SCAN+rVV10, the best at each charge that the defect held. A relaxation stops, often at its first step in the second functional, once it is predicted to gain under 4 meV more in the first or 8 meV in the second, and that gain is counted. One that runs out of steps may have up to 50 meV left. The size correction (after Kumagai and Oba) uses a static permittivity of 39 to 104 by axis.", "Where Cu has a partly filled d or f shell, its levels are less sure, since r²SCAN misplaces such a shell.", "Only its likeliest places were calculated, so a lower one may have been missed. Only the nearest neighbours are listed, so longer bonds may be left out.", "The remaining notes are on the crystal's structure and ground state.", "A real form can lie above another if it is made at high pressure or temperature. DFT can also misrank two forms, as r²SCAN puts rutile above anatase, and hcp Co above bcc.", "Without spin–orbit coupling, a narrow gap in r²SCAN+rVV10 of a compound of Sb, Te, Hg or Tl can be too wide as well as too narrow."], "caution": "The crystal's structure or ground state is in some doubt; see the notes after the results.", "structure": {"cell": {"a": 4.172, "c": 10.81}, "sites": [["Ge", "3a", 0, 0, 0], ["Te", "3a", 0, 0, 0.4677]], "relaxed_in": "r²SCAN+rVV10", "starting_structure": "a calculated one from the Materials Project"}, "values": {"host_band_gap_eV": 0.73, "stable_charges": [1, 0], "transition_levels": [{"charges": "+1/0", "above_valence_band_eV": 0.72, "below_conduction_band_eV": 0.0, "kind": "shallow donor"}], "formation_energy_with_fermi_level_at_valence_band_top_eV": {"+1": 1.06, "0": 1.78, "-1": 2.74}, "formation_energy_with_fermi_level_in_mid_gap_eV": 1.42, "growth_for_these_energies": {"favours_the_defect": "most", "chemical_potentials_from_elements_at_0_K_eV": {"Cu": -0.19}, "in_equilibrium_with": ["elemental Ge", "solid Cu₅Ge₂Te₇ (structure by analogy)"]}}, "ground_state": {"method": "r²SCAN+rVV10", "program": "our DFT code", "energy_above_hull_meV_per_atom": 24, "magnetic_order": "none"}, "notes_on_the_results": {"notes": ["Aligned by the mean electrostatic potential, HSE06's valence-band top lies 0.09 eV below r²SCAN+rVV10's, and its conduction-band bottom 0.12 eV above r²SCAN+rVV10's, whose gap is 0.52 eV with the supercell's settings. These values leave out spin–orbit coupling, which narrows the ground state's gap by 0.08 eV. Unless it is said below, a deep level stays put while those edges move, so its depth changes by that edge's shift.", "With r²SCAN+rVV10, VASP also relaxed the states that are stable or nearly so in a larger supercell, of 100 atoms whose images lie 14.0 Å apart, and corrected them likewise. That changed their energies by +0.03 eV at +1, +0.09 eV at 0 and +0.14 eV at −1. The results include those changes, while the structures and any other state's energy are the first cell's. Counting from the valence-band top, the first cell alone gave (+1/0) shallow, under 0.01 eV from the conduction-band bottom by a hydrogen-like model.", "The level (+1/0) is shallow: no deeper state of its electron was found by a search that began in PBEsol, and a hydrogen-like model with a calculated band mass of 0.19 free-electron masses binds it by under 0.01 eV. No negative state was found to be stable in the gap (though the crossing (+1/−1) lies only 0.12 eV inside the conduction band).", "At a charge of +1, it has 3 Ge at 2.57 to 2.68 Å and 4 Te at 2.64 to 2.73 Å.", "At a charge of −1 it or the atoms near it can rearrange, but the best such structure that was found misses being stable by 0.23 eV where it comes nearest: it has 4 Ge at 2.60 to 2.73 Å and 4 Te at 2.63 to 3.02 Å.", "From its element at 0 K, whatever else that would form, it costs 0.19 eV less.", "The functionals r²SCAN+rVV10, HSE06 and DD-RSH-CAM agree that this defect can turn positive (a donor level), and that it is stable at a charge of +1 and 0. A level counts here however deep it is, and needn't dope the crystal. The one level that can be compared is (+1/0): r²SCAN+rVV10, HSE06 and DD-RSH-CAM make it shallow by the same hydrogen-like model, and differ by 1% of the gap. These results aren't independent: each hybrid starts from r²SCAN+rVV10's structures and spins and tries no other charge, and r²SCAN+rVV10 takes HSE06's band edges.", "Across a series of dopants between the atoms in this crystal, r²SCAN+rVV10 and HSE06 agree on the trend of the levels that both give as values. Among 9 dopants, 19 pairs of those levels have the same charges and lie at least 5% of the gap apart in some functional, and both put 19 of these pairs in the same order. That leaves out any level that one of them doesn't settle, on which they may agree less. On whether a dopant can turn positive, negative, both or neither anywhere in the gap, they agree for 14 of the 17 whose stable charges both give. DD-RSH-CAM has too few of those levels to be compared.", "The remaining notes are on the crystal's structure and ground state.", "The crystal lies 24 meV per atom above another structure of this formula, one from Alexandria in space group R-3m, whose strongest bonds, judged by their lengths, form layers."]}, "run_times": {"this_property": ["Our DFT code, r²SCAN single point, 2 runs (2 atoms): 4 s (9×9×9 k-mesh) and 7 s (196 k-points) on 4 vCPUs (Intel Xeon).", "Our DFT code, r²SCAN single point with band energies, 4 runs (2 atoms): from 4 s (432 k-points, bands at 45 k-points) to 12 s (432 k-points, bands at 249 k-points) on 4 vCPUs, summing to 24 s.", "Our DFT code, HSE06 single point with band energies (2 atoms, 7×7×7 k-mesh, bands at 8 k-points): 24 s on 16 vCPUs (AMD EPYC).", "Our DFT code, r²SCAN DFPT Γ-point phonons, permittivity and Born charges with their ground state (2 atoms, 9×9×9 k-mesh, 18×18×18 k-mesh for the density and further k-points of its own for the field's response): 2.0 min on 4 vCPUs (AMD EPYC).", "pydefect, finite-size charge corrections, 12 runs: 2 to 4 s each on 4 vCPUs, summing to 26 s.", "Its runs, timed or not, include those on the perfect crystal, and any on an element, but not those behind its hull of competing phases."]}}